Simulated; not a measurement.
{"guest": "In", "face": "CsCl-type RuSi(110)", "about": "In in place of Si, from the face inwards. That bears on whether it gathers at the face of a growing film of RuSi, or is buried in it. The face was cut from the crystal with a = 2.93 Å, with Ru and Si outermost.", "method": "Plane-wave PAW DFT in VASP 6.6.1, with its usual datasets at 450 eV. rev-vdW-DF2 made the structures, from the proposals of the learned potential PET-MAD. RPBE, BEEF-vdW and r²SCAN+rVV10 are single points on those, with all lengths scaled to each one's own lattice. The face is an ideal one, in a small cell with no other defect, and energies are electronic unless they say otherwise. The slab is Ru36Si36, 10.4 Å thick with its lowest 24 atoms held, in a cell of 0.73 nm² by 23.9 Å. Its k-mesh is 3×3 for structures and 4×4 shifted for energies, which are extrapolated from a Gaussian smearing of 0.2 eV, and have a dipole correction. The slab's runs have no spin, and each state was tested for a magnet from one start in rev-vdW-DF2. Against rev-vdW-DF2's, lengths are +0.6% in RPBE, +0.3% in BEEF-vdW, -0.6% in r²SCAN+rVV10. The guest is counted from InH3 less 3/2 H2, in the gas, and the atom that it replaces from solid Si, which needn't be in equilibrium with this compound.", "search": "One Si atom was replaced in each of 3 of its planes. At each site, PET-MAD relaxed 32 starts up to 1.5 Å off the site, and DFT the lowest one or two that stayed within 2.4 Å of it and left the other atoms on theirs. Any structure in which whole planes of the film had slid was set aside, even if lower, since these values are for the unfaulted film. The guest may be lower between the atoms, on top of the face, or where a neighbour has filled the site, none of which is sought here, and nor is any barrier.", "known_errors": ["Our check against measurements, mostly quoted ones, had only lone atoms in pure metals, with no halogen and only two on a lattice site. It added the interstitials' zero-point energies. For the deepest H's energy against the enthalpy of solution in the bulk, in 14 cases (H), rev-vdW-DF2 was off by a mean 0.11 eV (24% of their mean size), and by 21% in the changes between them, which met our mark. The first figure is 42% in RPBE, 52% in BEEF-vdW and 23% in r²SCAN+rVV10. For the face's state against the deepest, beside the enthalpy of segregation, in 15 cases (C, S, Si and H), rev-vdW-DF2 was off by a mean 0.29 eV (23% of their mean size), and by 56% in the changes between them, which missed our mark. The first figure is 25% in RPBE, 25% in BEEF-vdW and 30% in r²SCAN+rVV10. Those on a lattice site were off by 0.70 eV (50%) and 0.75 eV (79%), against measurements that we had marked beforehand as weak.", "In random samples, the differences between a case's states and tops moved by a mean 0.01 eV (1% of their mean size) and at most 0.10 eV, in 174 cases, with two more k-points each way in rev-vdW-DF2. Lone atoms' formation energies then moved by a mean 0.01 eV (1% of their mean size) and at most 0.14 eV, in 171 cases. The Bader charges' grid wasn't tested.", "Our DFT code, a second code with its own datasets, differed on the energies between states and tops by a mean 0.02 eV (1% of their mean size) and at most 0.14 eV, in 122 cases, and in r²SCAN+rVV10 by a mean 0.02 eV (1% of their mean size) and at most 0.15 eV, in 122 cases. It didn't repeat the formation energies.", "On lattice sites, a larger slab moved those differences in rev-vdW-DF2 by a mean 0.11 eV (13% of their mean size) and at most 0.53 eV, in 18 cases, and the formation energies by a mean 0.09 eV (5% of their mean size) and at most 0.59 eV, in 20 cases.", "Between the atoms, a larger slab moved those differences in rev-vdW-DF2 by a mean 0.08 eV (4% of their mean size) and at most 0.37 eV, in 9 cases, and the formation energies by a mean 0.05 eV (4% of their mean size) and at most 0.20 eV, in 9 cases.", "With three times the starts, on the same potential, 1 of 119 states and 1 of 15 tops were new or over 0.05 eV lower."], "sites": [{"site_under_the_outermost_atoms_Å": 0.0, "the_guest_lies": "in the site", "formation_energy_eV": {"rev-vdW-DF2": -2.12, "RPBE": -1.66, "BEEF-vdW": -2.03, "r²SCAN+rVV10": -2.12, "range": "0.46 eV, 23% of their mean size", "signs": "agree"}, "energy_over_that_at_4.2_Å_eV": {"rev-vdW-DF2": -2.19, "RPBE": -2.28, "BEEF-vdW": -2.29, "r²SCAN+rVV10": -2.24, "range": "0.10 eV, 4% of their mean size", "signs": "agree"}, "in_rev-vdW-DF2": {"move_off_the_site_Å": 0.74, "height_over_the_clean_face's_outermost_atoms_Å": 0.74, "nearest_neighbours_Å": {"Ru": [2.78, 2.78, 2.79, 2.79, 3.32, 3.32], "Si": [2.98, 2.98]}, "bader_charge_e": 0.42, "largest_move_of_a_film_atom_Å": 0.1, "it_and_its_neighbours_Å": "In 0.00 0.00 0.74; Ru 2.53 -0.69 -0.17; Ru -2.54 0.69 -0.17; Ru 1.54 2.13 -0.17; Ru -1.54 -2.13 -0.17; Si 0.97 -2.71 -0.04; Si -0.97 2.71 -0.04; Ru -0.50 1.40 -2.23; Ru 0.49 -1.40 -2.23"}}, {"site_under_the_outermost_atoms_Å": 2.1, "the_guest_lies": "in the site", "formation_energy_eV": {"rev-vdW-DF2": 0.22, "RPBE": 0.74, "BEEF-vdW": 0.38, "r²SCAN+rVV10": 0.28, "range": "0.52 eV, 128% of their mean size", "signs": "agree"}, "energy_over_that_at_4.2_Å_eV": {"rev-vdW-DF2": 0.14, "RPBE": 0.13, "BEEF-vdW": 0.12, "r²SCAN+rVV10": 0.17, "range": "0.05 eV, 36% of their mean size", "signs": "agree"}, "in_rev-vdW-DF2": {"move_off_the_site_Å": 0.01, "height_over_the_clean_face's_outermost_atoms_Å": -2.09, "nearest_neighbours_Å": {"Ru": [2.59, 2.59, 2.64, 2.64, 2.65, 2.65, 2.67, 2.67], "Si": [2.93, 2.94, 2.96, 2.96, 2.99, 2.99]}, "bader_charge_e": 0.66, "largest_move_of_a_film_atom_Å": 0.17, "it_and_its_neighbours_Å": "In 0.00 0.00 -2.09; Ru 0.51 -1.46 -0.02; Ru -0.51 1.46 -0.02; Ru 1.53 2.15 -2.19; Ru -1.53 -2.15 -2.19; Ru 2.55 -0.71 -2.19; Ru -2.55 0.71 -2.18; Ru 0.50 -1.42 -4.29; Ru -0.50 1.42 -4.29; Si -0.98 2.77 -2.04; Si 0.98 -2.77 -2.04; Si -1.97 -0.69 -4.20; Si 1.97 0.69 -4.20; Si 1.95 0.69 0.07; Si -1.95 -0.69 0.07"}}, {"site_under_the_outermost_atoms_Å": 4.2, "the_guest_lies": "in the site", "formation_energy_eV": {"rev-vdW-DF2": 0.07, "RPBE": 0.61, "BEEF-vdW": 0.26, "r²SCAN+rVV10": 0.11, "range": "0.54 eV, 206% of their mean size", "signs": "agree"}, "in_rev-vdW-DF2": {"move_off_the_site_Å": 0.03, "height_over_the_clean_face's_outermost_atoms_Å": -4.19, "nearest_neighbours_Å": {"Ru": [2.62, 2.62, 2.63, 2.63, 2.63, 2.63, 2.65, 2.65], "Si": [2.94, 2.94, 2.96, 2.96, 2.99, 2.99]}, "bader_charge_e": 0.66, "largest_move_of_a_film_atom_Å": 0.17, "it_and_its_neighbours_Å": "In 0.00 0.00 -4.19; Ru 0.51 -1.45 -2.06; Ru -0.51 1.45 -2.06; Ru -1.52 -2.15 -4.21; Ru 1.52 2.15 -4.21; Ru 2.53 -0.71 -4.21; Ru -2.53 0.71 -4.21; Ru 0.50 -1.43 -6.36; Ru -0.50 1.43 -6.36; Si 0.98 -2.77 -4.18; Si -0.98 2.77 -4.18; Si -1.96 -0.69 -6.28; Si 1.96 0.69 -6.28; Si 1.96 0.69 -2.03; Si -1.96 -0.69 -2.03"}}], "run_times": ["rev-vdW-DF2 single points on a crystal at several volumes in VASP, 2 runs (2 atoms): 370 to 395 s each on 16 vCPUs (AMD EPYC).", "RPBE single points on a crystal at several volumes in VASP, 2 runs (2 atoms): 23 to 31 s each on 16 vCPUs (AMD EPYC).", "BEEF-vdW single points on a crystal at several volumes in VASP, 2 runs (2 atoms): 395 to 431 s each on 16 vCPUs (AMD EPYC).", "r²SCAN+rVV10 single points on a crystal at several volumes in VASP, 2 runs (2 atoms): 89 to 367 s each on 16 vCPUs (AMD EPYC).", "a search with the learned potential PET-MAD, 4 runs (72 atoms): 51 to 72 s each on 16 vCPUs (AMD EPYC).", "rev-vdW-DF2 relaxation of a slab in VASP, with the learned potential PET-MAD choosing the steps, 5 runs (72 atoms): 861 to 1,572 s each on 16 vCPUs (AMD EPYC, Intel Xeon).", "rev-vdW-DF2 single point on a slab in VASP, with Bader's charges by critic2, 4 runs (72 atoms): 491 to 891 s each on 16 vCPUs (AMD EPYC, Intel Xeon).", "RPBE, BEEF-vdW and r²SCAN+rVV10 single points on a slab in VASP, 4 runs (72 atoms): 2,927 to 4,651 s each on 16 vCPUs (AMD EPYC).", "rev-vdW-DF2 test for spin in VASP, 4 runs (72 atoms): 1,883 to 6,028 s each on 16 vCPUs (AMD EPYC, Intel Xeon).", "rev-vdW-DF2 relaxation of a molecule, and its single points in four functionals, in VASP, 2 runs (2 to 4 atoms): 132 to 344 s each on 16 vCPUs (AMD EPYC)."]}